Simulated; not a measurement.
{"formula": "TiSi2", "space_group": "Cmcm", "property": "dilute substitutional solute", "of": {"solute": "Ru"}, "method": {"name": "r²SCAN supercell, relaxed in a fixed cell and corrected for its strain", "program": "dft", "known_error": "In pure non-magnetic metals, plain r²SCAN missed 22 measured heats of solution by 0.13 eV on average and up to 0.5, 32 changes of volume by 0.6 Å³ and up to 3.8, with transition metals' the worst, and 18 bindings with a vacancy by 0.07 eV and up to 0.2, and all three heats at saturation were 0.3 to 0.7 eV too high; no compound was checked."}, "notes": ["One atom of Ru took the place of one of Si or Ti in a supercell of 54 atoms that repeats every 9.3 Å, and the atoms were relaxed in the fixed cell. Each of three unlike sites was calculated.", "No site between the atoms was calculated. Each relaxation kept its starting symmetry, so a lower form with less would have been missed. Zero-point motion and the entropy of vibrations are left out.", "An element's sites are numbered in the order in which the structure lists them."], "values": {"replaces": "Si", "site": ["Si", "4c", 0, 0.7503, 0.25], "heat_of_solution_from_its_element_eV": 0.06, "chemical_potential_of_the_replaced_atom_for_that_heat_from_its_element_eV": -0.05, "heat_of_solution_at_saturation_eV": 1.66, "change_of_volume_Å3_per_solute_atom": 2.6}, "structure": {"cell": {"a": 3.526, "b": 13.509, "c": 3.567}, "sites": [["Ti", "4c", 0, 0.1032, 0.25], ["Si", "4c", 0, 0.4417, 0.25], ["Si", "4c", 0, 0.7503, 0.25]], "relaxed_in": "r²SCAN", "starting_structure": "a calculated one from the Materials Project"}, "ground_state": {"method": "r²SCAN", "program": "dft", "energy_above_hull_meV_per_atom": 0, "magnetic_order": "none"}, "notes_on_the_results": {"notes": ["Its heat of solution on Si2 is 0.06 eV, counted from hcp Ru (space group P6_3/mmc). That is for the growth of the host that favours the solute most, with a chemical potential, counted from the element at 0 K, of −0.05 eV for Si, in equilibrium with solid TiSi from the Materials Project. It would be 0.37 eV on Ti and 0.72 eV on Si1, in the growth that favours each. At saturation the heat on Si2 is 1.66 eV, with chemical potentials, counted from the elements at 0 K, of −1.60 eV for Ru and −0.05 eV for Si, in equilibrium with solid TiSi from the Materials Project and solid RuSi₂ from the Materials Project. The higher that is, the less dissolves.", "Relaxing moves the nearest atoms: 4 Si by 0.06 Å inwards on average; 4 Ti by 0.02 to 0.16 Å outwards. By the cell's stress and the host's bulk modulus, each atom of Ru would swell the crystal by 2.6 Å³, or 18% of a mean atom's volume. The Ru has next to no moment."]}, "run_times": {"this_property": ["Choice of a supercell: 3 s on 16 vCPUs (AMD EPYC).", "r²SCAN single point, 9 runs: from 13 s (6 atoms, 1,800 k-points) to 2.0 min (54 atoms, 200 k-points) on 16 vCPUs, summing to 8.9 min.", "r²SCAN relaxation in a fixed cell, 6 runs (54 atoms, 3×3×3 k-mesh): from 26 s (4 steps) to 73 s (7 steps) on 16 vCPUs, summing to 3.9 min.", "Together these used 3.4 vCPU-hours.", "Its runs, timed or not, include those on the perfect crystal, but not any shared ones behind its elements' energies and its competing phases."]}}